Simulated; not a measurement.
{"formula": "YbYS3", "space_group": "Cmcm", "property": "relaxed structure and formation energy", "method": {"name": "r²SCAN", "program": "our DFT code", "known_error": "On compounds other than oxides and halides in our tests, it missed measured formation enthalpies by 0.06 eV per atom and volumes by 1.6% on average. Its competing phases and elements may have used any of our builds. Put on one zero, their energies agreed within 0.13 meV per atom in nine of ten, but about one magnetic run in fifty ended in another state."}, "notes": ["The values with spin–orbit coupling rest on a further run, with no atom moved and the spins started along c. All the others leave it out. In our tests on six compounds, our DFT code and VASP differed by 0.01 eV per atom on average in the coupling's effect on the formation energy.", "The hull is built from a list of measured and predicted phases of these elements, in the same method. Most of those were relaxed by a learned potential and then loosely by DFT, which in a few left the potential's cell as it was.", "In our tests the cohesive energies of 22 transition metals missed by 0.4 eV per atom on average, and a compound carries its elements' errors in proportion.", "A label such as S1 counts that element's sites, in the structure's order.", "The formation energy is relative to fcc Yb, hcp Y (ferromagnetic in r²SCAN, unlike the real metal; the moments lower that metal by about 40 meV per Y atom) and orthorhombic S₈.", "r²SCAN binds trivalent Yb too weakly, by about 0.6 eV for each Yb atom beyond its usual error, and divalent YbCl₂ by 0.4, in our tests against measurement. It also puts Yb's filled 4f levels too high, which narrows the gap of a compound of divalent Yb or closes it.", "Its gap is called direct or indirect in the zone of the magnetic cell, which is twice as large as the crystal's primitive cell and folds its bands.", "Beside the open 4f shell of trivalent Ce, Eu or Yb, the gap in r²SCAN usually opens at the 4f levels, and was 4 to 8 times too narrow in our tests on five oxides.", "r²SCAN can choose the wrong magnetic order, or give one to a crystal that really has none."], "caution": "Some of these results are doubtful; see the notes after them.", "structure": {"cell": {"a": 3.793, "b": 12.473, "c": 9.424}, "sites": [["Yb", "4a", 0, 0, 0], ["Y", "4c", 0, 0.2508, 0.25], ["S", "4c", 0, 0.9057, 0.25], ["S", "8f", 0, 0.3548, 0.571]], "relaxed_in": "r²SCAN", "before_relaxation": {"source": "a guess, made by putting other elements into another crystal's structure, and relaxing or resizing it with learned potentials", "space_group": "Cmcm", "cell": {"a": 3.767, "b": 12.467, "c": 9.412}, "sites": [["Yb", "4a", 0, 0, 0], ["Y", "4c", 0, 0.2508, 0.25], ["S", "4c", 0, 0.9059, 0.25], ["S", "8f", 0, 0.3554, 0.5709]]}}, "values": {"formation_energy_eV_per_atom": -2.205, "energy_above_hull_meV_per_atom": 43, "cohesive_energy_eV_per_atom": 5.21, "band_gap_eV": 0.12, "gap_is_direct": false, "least_direct_gap_eV": 0.18, "density_g_per_cm3": 5.34, "volume_Å3_per_atom": 22.29, "magnetic_order": "antiferromagnetic", "kind_of_order_is_decided_in_this_method": false, "net_moment_μB_per_formula_unit": 0.0, "formation_energy_with_spin_orbit_eV_per_atom": -2.224, "band_gap_with_spin_orbit_eV": 0.08, "dimensions_of_bonding": 3, "is_polar": false, "nearest_neighbours_Å": {"Yb–S": 2.63, "Y–S": 2.71}, "neighbours": {"Yb": "6 S (2 at 2.63 and 4 at 2.71 Å) [YbS₆ octahedron, angles 86 to 94°]", "Y": "8 S (2 at 2.71, 4 at 2.86 and 2 at 3.29 Å)", "S1": "2 Yb at 2.63 Å and 2 Y at 2.71 Å", "S2": "2 Yb at 2.71 Å and 3 Y (2 at 2.86 and 1 at 3.29 Å)"}, "shortest_distances_of_other_pairs_Å": {"Yb–Yb": 3.79, "Y–Y": 3.79, "Yb–Y": 3.92}, "lowest_mixture_of_other_formulas": [{"formula": "Y2S3", "space_group": "Ia-3", "share_of_atoms": 0.5, "formation_energy_eV_per_atom": -2.408, "structure_is_by_analogy": true}, {"formula": "Yb8S11", "space_group": "Cmcm", "share_of_atoms": 0.475, "formation_energy_eV_per_atom": -2.197, "structure_is_by_analogy": true}, {"formula": "S", "share_of_atoms": 0.025}], "energy_above_that_mixture_meV_per_atom": 43}, "notes_on_the_results": {"notes": ["DFT reaches this structure both by itself and after a learned potential has taken the relaxation's first steps. No distortion of lower symmetry was looked for, except any that an order of spins or orbitals brings, so the crystal may be unstable against one.", "Through its 6 S, Yb shares edges with 2 Yb and 6 Y, and corners with 2 Yb (Yb–S–Yb 127°) and 4 Y. Through its 8 S, Y shares faces with 2 Y, edges with 6 Yb and 4 Y, and corners with 4 Yb.", "The Y₂S₃ in the mixture lies 9 meV per atom below a measured form, which is in space group P2_1/m (COD 4030479).", "Learned potentials relaxed some other structures of this formula and put them higher, and DFT didn't calculate them, so one may still be lower. The nearest are in space groups Pnma and P2_1/m, and are estimated to lie about 25 and 40 meV per atom higher.", "The relaxed crystal is itself among the listed phases, one built by analogy with a form of NdYbS₃.", "The magnetic order is undecided, since the states that were compared may fill their orbitals differently.", "Spin–orbit coupling changes the gap by at most a third, and on average narrows the direct gaps by under a third of the least one, so the bands are taken not to be inverted by it."]}, "run_times": {"relaxation_and_ground_state": ["The learned potential PET-MAD, first guess at the structure, which DFT may not use (10 atoms): 15 s on 4 vCPUs (Intel Xeon).", "Our DFT code, r²SCAN single point, 7 runs (10 atoms): from 9 s (144 k-points, light settings) to 34 s (192 k-points, spin-polarised, light settings) on 4 vCPUs, summing to 2.4 min.", "Our DFT code, r²SCAN single point, 14 runs (spin-polarised): from 9 s (10 atoms, 144 k-points, light settings) to 2.5 min (20 atoms, 240 k-points) on 16 vCPUs, summing to 6.3 min.", "Our DFT code, r²SCAN relaxation, 6 runs (spin-polarised): from 8 s (10 atoms, 80 k-points, 4 steps) to 95 s (20 atoms, 240 k-points, 5 steps) on 16 vCPUs, summing to 3.2 min.", "Our DFT code, r²SCAN single point with band energies, 3 runs (20 atoms, spin-polarised): from 17 s (36 k-points, bands at 14 k-points) to 80 s (240 k-points, bands at 123 k-points) on 16 vCPUs (AMD EPYC), summing to 2.5 min.", "Our DFT code, r²SCAN+SOC single point with band energies, 2 runs (20 atoms, 36 k-points): 33 s (bands at 14 k-points) and 39 s (with a search for the band edges over many further k-points) on 16 vCPUs (AMD EPYC).", "Together these used 3.7 vCPU-hours."]}}